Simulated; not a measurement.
{"step": "CCHCHCHCHC* → CCHCHCCHC* + H*", "face": "C54-TiSi₂(111)", "about": "Part of a network of reactions for the thermal atomic layer deposition of TiSi2 on itself. The slab was cut from the crystal at rev-vdW-DF2's lattice (a = 4.805, b = 8.267, c = 8.541 Å), and is 6.9 Å thick, with its lowest 42% of atoms held and Si outermost. In rev-vdW-DF2 it had the lowest surface energy of 26 endings of 9 low-index faces that aren't polar, each in its smallest cell, at chemical potentials midway between those of the film's equilibria with its two neighbouring solids. In rev-vdW-DF2's tests of this slab with Cl, CO and an adatom, a finer k-mesh than the energies' moved an energy of adsorption by up to 0.01 eV (1.1%), a wider cell (where the site was the same) by 0.006 eV (0.5%), and more held layers by 0.04 eV (3.5%), where the percentages are of those energies' mean size. The film is taken to be this form of the crystal, though it may grow in another, or be amorphous.", "method": "Plane-wave PAW DFT in our DFT code. rev-vdW-DF2 made the structures and vibrations, from starts that learned potentials proposed, and r²SCAN+rVV10, optB88-vdW and RPBE are single points on those structures. optB88-vdW is close kin to rev-vdW-DF2, so their agreement shows little, and RPBE has no dispersion, so it binds large fragments too weakly. A star marks what is adsorbed. Each fragment is alone in its cell on a clean face, where a film that grows is crowded and rough. Energies are electronic, with no zero-point energy unless they say so. The slab is Ti24Si48, with its lowest 30 atoms held, in a cell of 1.36 nm² by 25 Å, with a dipole correction. Its k-mesh is 2×2 shifted for structures and 3×3 for energies, which are extrapolated from a Gaussian smearing of 0.2 eV. Each energy had a search for lower electronic states. rev-vdW-DF2's also tested for a magnet, and the other methods have spin only where it found one. Wavenumbers are with the slab held still, so by the reduced mass the stretch of a bond to one of its atoms is too low, by up to about half where that atom is much the lighter. Reactants and products are each at their lowest found, and apart, from runs that aren't among those timed here. Atoms count as bonded within 1.22 times the sum of their covalent radii plus 0.1 Å, and hollows of different stacking aren't told apart.", "search": "The learned potential PET-MAD began 18 scans and 40 guesses with the bonds half made, and refined the lowest, which it also tried at 24 other places. Another learned potential climbed from 32 copies of the lowest tops. A second search began from a low pose of CCHCHCHCHC* that DFT had relaxed, and DFT also tried pulling that apart. DFT tried 3 of the lowest paths, and a lower one may exist. Moves between sites and conformers are taken to be faster than the step. One calculator jumped between all these structures, which is the likely cause of any warning on its trajectory's energy.", "known_errors": ["Against 15 barriers of small molecules on Ru, Rh, Ir and NiAl, derived from measurements (three are those of functionals that match molecular beams, one of them RPBE), the mean absolute error was 0.41 eV (46% of the mean size) in rev-vdW-DF2, 0.50 (55%) in r²SCAN+rVV10, 0.35 (39%) in optB88-vdW and 0.16 (18%) in RPBE. On average rev-vdW-DF2 put the 7 from the gas 0.56 eV (77%) too low, the 5 splittings on the surface 0.29 eV (31%) too low and the 3 recombinations 0.28 eV (22%) too high. In rev-vdW-DF2, 29 differences between them of over 0.2 eV (0.87 on average) were 58% off, and 86% had the right sign. So rev-vdW-DF2 missed our pass mark (0.2 eV and 25%, with differences under 50% off and 85% right in sign). RPBE met it. Trends between faces are barely tested. No measured case had a halogen, a precursor or a large ligand, or was on Mo or a silicide.", "A random 162 steps were searched again on PET-MAD alone, about three times as hard and from another seed. In rev-vdW-DF2 its top was over 0.1 eV lower (about 14% of a typical barrier) in 24, and that much higher in 11. Only 10 of the lower ones were converged saddles that lead to the products, and those were at most 0.5 eV lower.", "As a test of the program alone, VASP made r²SCAN+rVV10 single points on the same structures for 1099 steps of smaller fragments without spin. Its barriers differed from our DFT code's by a mean 0.004 eV (0.6% of their mean size), and by at most 0.03."], "outcome": "The top is a saddle that was converged on DFT's forces, with a negative curvature along its mode. DFT relaxations from its two sides gave the structures before and after it. Those could stop at 0.05 eV/Å, so either may be a shelf and no true minimum.", "top_above_the_reactants_eV": {"rev-vdW-DF2": 1.2, "r²SCAN+rVV10": 1.27, "optB88-vdW": 1.31, "RPBE": 1.53, "range": "0.33 eV, 25% of their mean size (0.11 eV without RPBE)"}, "reaction_energy_eV": {"rev-vdW-DF2": -0.14, "r²SCAN+rVV10": -0.15, "optB88-vdW": 0.03, "RPBE": 0.29, "range": "0.44 eV, 289% of their mean size (0.18 eV without RPBE)", "signs": "differ, but only by RPBE's"}, "rates": {"about": "By transition-state theory, at kT/h over the highest in free energy of the top and the two sides, with no tunnelling, diffusion or count of equivalent paths. Where two fragments meet, a constant is per site, and is to be multiplied by both coverages. The adsorbate's atoms vibrate harmonically on a rigid slab, with imaginary modes and those under 50 cm⁻¹ raised to that, which understates the entropy of what is loosely bound.", "°C": [200, 300, 400], "forward": {"rev-vdW-DF2_zero_point_change_to_the_top_eV": -0.15, "rev-vdW-DF2_prefactor_over_the_top_at_300_°C_per_s": "3.4e+12", "log10_rate_constant_per_s": {"rev-vdW-DF2": [1.3, 3.3, 4.7], "r²SCAN+rVV10": [0.6, 2.7, 4.2], "optB88-vdW": [0.2, 2.4, 3.9], "RPBE": [-2.3, 0.4, 2.2], "range": [3.6, 2.9, 2.5], "range_without_RPBE": [1.1, 0.9, 0.8]}}, "backward": {"rev-vdW-DF2_zero_point_change_to_the_top_eV": -0.01, "rev-vdW-DF2_prefactor_over_the_top_at_300_°C_per_s": "8.5e+12", "log10_rate_constant_per_s": {"rev-vdW-DF2": [-1.3, 1.2, 3.0], "r²SCAN+rVV10": [-2.1, 0.5, 2.4], "optB88-vdW": [-0.6, 1.8, 3.5], "RPBE": [-0.3, 2.1, 3.7], "range": [1.8, 1.6, 1.3], "range_without_RPBE": [1.5, 1.3, 1.1]}}}, "in_rev-vdW-DF2": {"apart": {"CCHCHCHCHC*": "C to 2 Si and 1 Ti; C to 1 Si; C to 2 Si and 2 Ti", "CCHCHCCHC*": "C to 2 Si and 2 Ti (×2); C to 1 Si and 1 Ti; C to 1 Ti (×2)", "H*": "H to 1 Si and 1 Ti"}, "along_the_path": {"before": {"eV_against_the_top_on_the_structures_mesh": -0.65, "parting_C6–H7_Å": 1.11, "bonded": "C to 2 Si and 2 Ti (×2); C to 1 Ti; C to 1 Si"}, "top": {"eV_against_the_top_on_the_structures_mesh": 0.0, "parting_C6–H7_Å": 1.54, "bonded": "C to 2 Si and 1 Ti; C to 1 Ti (×3); C to 1 Si and 1 Ti; H to 1 Si; C to 2 Si and 2 Ti"}, "after": {"eV_against_the_top_on_the_structures_mesh": -1.17, "parting_C6–H7_Å": 2.68, "bonded": "C to 2 Si and 2 Ti (×2); C to 1 Ti (×3); C to 1 Si and 1 Ti; H to 1 Si"}}, "at_the_top": {"bonds_to_the_slab_Å": {"C1–Si(s)": [1.85, 1.93], "C1–Ti(s)": [2.28], "C2–Ti(s)": [2.37], "C4–Ti(s)": [2.41], "C6–Si(s)": [2.02], "C6–Ti(s)": [2.34], "H7–Si(s)": [1.6], "C8–Ti(s)": [2.67], "C10–Si(s)": [1.89, 2.19], "C10–Ti(s)": [2.15, 2.33]}, "own_bonds_Å": {"C1–C2": 1.43, "C2–C4": 1.4, "C4–C6": 1.43, "C6–C8": 1.43, "C8–C10": 1.4}, "bader_charge_e": -3.97, "bader_charges_e": {"C1": -1.51, "C2": -0.11, "C4": -0.12, "C6": -0.57, "C8": -0.08, "C10": -1.41}, "work_function_eV": {"clean": 4.68, "with_it": 4.36}, "d_band_centre_of_the_bonded_atoms_when_clean_eV": 1.1, "largest_move_of_a_slab_atom_Å": 0.84, "wavenumbers_cm-1": "974i 194 220 276 320 356 399 424 454 501 547 583 660 771 795 829 842 887 1049 1111 1153 1199 1288 1362 1403 1413 1683 2897 3041 3066", "structure_Å": "C1 0.00 0.00 0.83; C2 0.03 1.23 1.56; H3 0.97 1.64 1.94; C4 -1.18 1.93 1.65; H5 -1.28 2.89 2.16; C6 -2.28 1.28 1.01; H7 -2.35 0.00 1.86; C8 -3.54 1.97 0.93; H9 -3.57 2.87 1.56; C10 -4.67 1.63 0.18; Ti(s) -0.68 1.56 -0.68; Si(s) 1.32 -0.18 -0.46; Si(s) -1.80 -0.60 0.48; Ti(s) -3.53 2.39 -1.71; Ti(s) -6.49 1.60 -0.98; Si(s) -4.54 -0.03 -0.72; Si(s) -5.32 3.72 0.02"}}, "notes_on_the_results": {"doubts": ["CCHCHCCHC* moves an atom of the slab by 0.77 Å, so it doesn't simply lie on the face as that was cut.", "The top moves an atom of the slab by 0.84 Å, so it doesn't simply lie on the face as that was cut."]}, "run_times": ["a search for a fragment's poses with the learned potential PET-MAD (82 atoms): 653 s on 16 vCPUs (AMD EPYC).", "a search for a step's saddles with the learned potential PET-MAD, 2 runs (82 atoms): 1,008 to 1,044 s each on 16 vCPUs (AMD EPYC, Intel Xeon).", "rev-vdW-DF2 search for a saddle and its ends in our DFT code, with the learned potential PET-MAD choosing the steps, 4 runs (82 atoms): 405 to 561 s each on 16 vCPUs (AMD EPYC, Intel Xeon).", "rev-vdW-DF2 relaxation of a slab in our DFT code (72 atoms): 25 s on 16 vCPUs (AMD EPYC).", "rev-vdW-DF2 single point on a slab in our DFT code, with a search for lower electronic states, 3 runs (72 to 82 atoms): 14 to 473 s each on 16 vCPUs (AMD EPYC).", "r²SCAN+rVV10 single point on a slab in our DFT code, with a search for lower electronic states, 2 runs (72 to 82 atoms): 85 to 101 s each on 16 vCPUs (AMD EPYC).", "optB88-vdW single point on a slab in our DFT code, with a search for lower electronic states, 2 runs (72 to 82 atoms): 27 to 33 s each on 16 vCPUs (AMD EPYC).", "RPBE single point on a slab in our DFT code, with a search for lower electronic states, 2 runs (72 to 82 atoms): 19 to 25 s each on 16 vCPUs (AMD EPYC).", "searches for saddles and their ends with a learned potential, and not DFT (82 atoms): 23 s on one shared H100.", "rev-vdW-DF2 force constants of an adsorbate by finite differences in our DFT code, 2 runs (82 atoms): 314 to 434 s each on 16 vCPUs (AMD EPYC)."]}